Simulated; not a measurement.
{"formula": "LaScIr", "space_group": "Pnma", "property": "relaxed structure and formation energy", "method": {"name": "r²SCAN", "program": "dft", "known_error": "On alloys and other crystals with few anions or none in our tests, it missed measured formation enthalpies by 0.05 eV per atom and volumes by 1.5% on average. Its competing phases and elements may have used any of our builds. Put on one zero, their energies agreed within 0.13 meV per atom in nine of ten, but about one magnetic run in fifty ended in another state."}, "notes": ["A learned potential took the relaxation's first steps, and DFT finished it. No distortion of lower symmetry was looked for, except any that an order of spins or orbitals brings, so the crystal may be unstable against one.", "The values with spin–orbit coupling rest on a further run, with no atom moved. All the others leave it out.", "The hull is built from a list of measured and predicted phases of these elements, in the same method. Most of those were relaxed by a learned potential and then loosely by DFT, which in a few left the potential's cell as it was.", "In our tests the cohesive energies of 22 transition metals missed by 0.4 eV per atom on average, and a compound carries its elements' errors in proportion.", "The states at the Fermi level are averaged over about 0.1 eV.", "The formation energy is relative to double hcp La, hcp Sc (ferromagnetic in r²SCAN, unlike the real metal; the moments lower that metal by about 40 meV per Sc atom) and fcc Ir."], "structure": {"cell": {"a": 7.237, "b": 4.772, "c": 8.206}, "sites": [["La", "4c", 0.0325, 0.25, 0.1762], ["Sc", "4c", 0.1295, 0.25, 0.581], ["Ir", "4c", 0.266, 0.25, 0.9196]], "relaxed_in": "r²SCAN", "before_relaxation": {"source": "a guess, made by putting other elements into another crystal's structure, and relaxing or resizing it with learned potentials", "space_group": "Pnma", "cell": {"a": 7.276, "b": 4.463, "c": 8.65}, "sites": [["La", "4c", 0.0195, 0.25, 0.1759], ["Sc", "4c", 0.1361, 0.25, 0.5689], ["Ir", "4c", 0.2695, 0.25, 0.9056]]}}, "values": {"formation_energy_eV_per_atom": -0.774, "energy_above_hull_meV_per_atom": 1, "cohesive_energy_eV_per_atom": 5.8, "band_gap_eV": 0.0, "states_at_fermi_level_per_eV_per_atom": 0.94, "unenhanced_sommerfeld_coefficient_mJ_per_K2_per_mol_of_atoms": 2.21, "density_g_per_cm3": 8.82, "volume_Å3_per_atom": 23.61, "magnetic_order": "none", "formation_energy_with_spin_orbit_eV_per_atom": -0.767, "band_gap_with_spin_orbit_eV": 0.0, "states_at_fermi_level_with_spin_orbit_per_eV_per_atom": 0.88, "dimensions_of_bonding": 3, "is_polar": false, "nearest_neighbours_Å": {"Sc–Ir": 2.63, "La–Ir": 2.7}, "neighbours": {"La": "5 Ir (1 at 2.70, 2 at 3.31 and 2 at 3.44 Å), 6 Sc at 3.32 to 3.60 Å and 4 La (2 at 3.78 and 2 at 3.82 Å)", "Sc": "4 Ir (1 at 2.63, 2 at 2.83 and 1 at 2.95 Å), 2 Sc at 3.31 Å and 6 La at 3.32 to 3.60 Å", "Ir": "4 Sc (1 at 2.63, 2 at 2.83 and 1 at 2.95 Å) and 5 La (1 at 2.70, 2 at 3.31 and 2 at 3.44 Å)"}, "lowest_mixture_of_other_formulas": [{"formula": "La7Ir3", "space_group": "P6_3mc", "share_of_atoms": 0.476, "formation_energy_eV_per_atom": -0.635, "structure_is_from": "the Materials Project"}, {"formula": "Sc11Ir4", "space_group": "Fm-3m", "share_of_atoms": 0.306, "formation_energy_eV_per_atom": -0.746, "structure_is_from": "the Materials Project"}, {"formula": "ScIr", "space_group": "Pm-3m", "share_of_atoms": 0.218, "formation_energy_eV_per_atom": -1.122, "structure_is_from": "the Materials Project"}], "energy_above_that_mixture_meV_per_atom": 1}, "notes_on_the_results": {"notes": ["Another structure of this formula, one from Alexandria in space group P4/nmm, lies 8 meV per atom above the crystal.", "No lower state came from starting with parallel or opposed spins."]}, "run_times": {"relaxation_and_ground_state": ["The learned potential PET-MAD, first guess at the structure, which DFT may not use (12 atoms): 24 s on 4 vCPUs (Intel Xeon).", "r²SCAN single point, 15 runs (12 atoms): from 18 s (120 k-points, light settings) to 82 s (120 k-points, spin-polarised, light settings) on 4 vCPUs (Intel Xeon), summing to 11 min.", "r²SCAN single point, 5 runs: from 6 s (12 atoms, 120 k-points, spin-polarised, light settings) to 71 s (24 atoms, 64 k-points, spin-polarised, light settings) on 16 vCPUs, summing to 2.2 min.", "r²SCAN relaxation, 2 runs (12 atoms, 144 k-points): 6 s (2 steps) and 22 s (10 steps) on 16 vCPUs (AMD EPYC).", "r²SCAN single point with band energies (12 atoms, 168 k-points, bands at 170 k-points): 44 s on 16 vCPUs (Intel Xeon).", "r²SCAN single point with density of states (12 atoms, 72 k-points, 576-point k-mesh for the density of states): 9 s on 16 vCPUs (AMD EPYC).", "r²SCAN+SOC single point with density of states (12 atoms, 72 k-points, 576-point k-mesh for the density of states): 2.2 min on 16 vCPUs (Intel Xeon).", "Together these used 2.3 vCPU-hours."]}}